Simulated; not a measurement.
{"formula": "MnAu4", "space_group": "I4/m", "property": "phonon-limited electrical resistivity", "method": {"name": "Harmonic phonons and their coupling to each spin's electrons by linear response in PBEsol, without spin–orbit coupling, and then the Boltzmann equation with the spins held in the ground state's order, whose result our own script scales to the converged plasma energies", "program": "dft", "known_error": "It leaves out magnons and disorder of the spins, and in our tests it gave 0.24 to 0.79 times the measured resistivities of seven magnets that are ordered at 300 K, and Fe's current a polarisation of 21%, against 77% measured in a film (arXiv:2412.20531)."}, "notes": ["The mesh of phonons stands for a supercell 12 Å wide.", "The resistivity that is given without an axis is the inverse of the conductivity's mean over directions, any mean free path is a mean too, and each plasma energy a root mean square.", "The current is shared between the spins by Ziman's formula, as if only phonons scattered, and no collision flipped a spin.", "Magnons and disorder of the spins are left out. They add to the resistivity and mix the two spins' currents, the more so the nearer the ordering temperature is, which isn't calculated here. Spin–orbit coupling, which mixes the spins, is left out too, and may matter with Au.", "A magnet's phonons are interpolated plainly, with no correction from the mesh for the Fermi surface, which can put λ a fifth or more off.", "These numbers are for spins that are held in order, which can itself make directions differ. If the real crystal orders only below 300 K, or not at all, then at 300 K its current isn't polarised, and any disordered moments may scatter more than the phonons do.", "It's in PBEsol since we don't run r²SCAN's linear response on magnets.", "The remaining notes are on the crystal's structure and ground state.", "r²SCAN can give a metal moments that are too large, or that the real one lacks, and can choose the wrong order."], "caution": "Some of these results are doubtful; see the notes after them.", "structure": {"cell": {"a": 6.517, "c": 4.015}, "sites": [["Mn", "2a", 0, 0, 0], ["Au", "8h", 0.2044, 0.3982, 0]], "relaxed_in": "r²SCAN", "starting_structure": "a calculated one from the Materials Project"}, "values": {"resistivity_300K_microohm_cm": 4.1, "resistivity_by_axis_300K_microohm_cm": {"a": 4.1, "c": 4.2}, "current_weighted_mean_free_path_300K_nm": 33, "currents_spin_polarisation_towards_the_majority_percent": 65, "largest_size_of_that_polarisation_along_any_direction_percent": 66, "carriers_by_spin": {"majority": {"plasma_energy_eV": 5.8, "states_at_fermi_level_per_eV_per_atom": 0.15, "electron_phonon_coupling_lambda": 0.14, "transport_electron_phonon_coupling": 0.15}, "minority": {"plasma_energy_eV": 3.1, "states_at_fermi_level_per_eV_per_atom": 0.18, "electron_phonon_coupling_lambda": 0.19, "transport_electron_phonon_coupling": 0.2}}}, "measured": ["The measured Curie temperature is 385 K, by SQUID magnetometry, on a polycrystal (He et al., arXiv:2210.14069, 2022)."], "ground_state": {"method": "r²SCAN", "program": "dft", "energy_above_hull_meV_per_atom": 0, "magnetic_order": "ferromagnetic"}, "notes_on_the_results": {"notes": ["The values aren't for the structure given, but for the one to which it relaxes again in PBEsol, where its volume is 4.0% smaller. The moments within its atoms' spheres are 8% below the ground state's, and its net moment is 4.03 μB per formula unit, against the ground state's 4.35.", "Any mean free path isn't scaled to the converged plasma energies, and its convergence wasn't checked. With an eighth of the points on the mesh for the Fermi surface, the resistivity differs by up to 1%. For any spin that carries much of the current, the full mesh's density of states is within 3% of the converged one. The phonons' own mesh wasn't refined. The phonons were calculated directly at none of the wavevectors that would double the primitive cell, so an instability there could be missed."]}, "run_times": {"this_property": ["PBEsol single point, 2 runs (5 atoms, spin-polarised): 8 s (96 k-points) and 28 s (1,215 k-points) on 4 vCPUs (Intel Xeon).", "PBEsol relaxation (5 atoms, 500 k-points, spin-polarised, 5 steps): 16 s on 4 vCPUs (Intel Xeon).", "PBEsol DFPT electron–phonon coupling with its ground state and Boltzmann resistivity (5 atoms, 9×9×9 k-mesh, 3×3×3 q-mesh, 22×22×22 fine k- and q-mesh, spin-polarised): 39 min on 60 vCPUs (Intel Xeon).", "Together these used 39 vCPU-hours."]}}